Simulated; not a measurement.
{"formula": "La3Au3Bi4", "space_group": "I-43d", "property": "a calculation that gave no result", "of": {"calculation": "an absorption spectrum with spin–orbit coupling", "settings": {"gap": "HSE06", "wavelength": 589, "thickness": 500}}, "method": {"name": "an absorption spectrum with spin–orbit coupling, for the crystal as relaxed in r²SCAN+rVV10", "program": "dft"}, "notes": ["The remaining notes are on the crystal's structure and ground state.", "The ground state's band edges weren't searched for again with spin–orbit coupling, so its gap with that may be too wide. The ground state's two gaps alone don't show whether spin–orbit coupling has inverted the bands.", "Without spin–orbit coupling, the gap in r²SCAN+rVV10 of a compound of Pb, Bi or Po can be far wider than the real one, as it is in PbTe and Bi₂Te₃.", "With spin–orbit coupling a gap in r²SCAN+rVV10 is usually too narrow, unless the bands are inverted, so it needn't be nearer the real one than the gap without."], "structure": {"cell": {"a": 10.334}, "sites": [["La", "12a", 0.375, 0, 0.25], ["Au", "12b", 0.875, 0, 0.25], ["Bi", "16c", 0.0874, 0.0874, 0.0874]], "relaxed_in": "r²SCAN+rVV10", "starting_structure": "a calculated one from the Materials Project"}, "ground_state": {"method": "r²SCAN+rVV10", "program": "dft", "energy_above_hull_meV_per_atom": 0, "magnetic_order": "none"}, "notes_on_the_results": {"notes": ["It was stopped before it finished."]}, "run_times": {"this_calculation": ["r²SCAN single point, 2 runs (20 atoms): 20 s (3×3×3 k-mesh) and 44 s (5×5×5 k-mesh) on 4 vCPUs (AMD EPYC).", "r²SCAN single point with band energies, 2 runs (20 atoms, 4×4×4 k-mesh): 18 s (bands at 20 k-points) and 32 s (bands at 28 k-points) on 16 vCPUs (AMD EPYC).", "r²SCAN single point with band energies (20 atoms, 4×4×4 k-mesh, bands at 12 k-points): 56 s on 4 vCPUs (AMD EPYC).", "r²SCAN+SOC single point with band energies (20 atoms, 3×3×3 k-mesh, with a search for the band edges over many further k-points): 58 s on 16 vCPUs (AMD EPYC).", "r²SCAN+SOC ground state and band symmetries (20 atoms, 4×4×4 k-mesh): 4.5 min on 16 vCPUs (AMD EPYC).", "r²SCAN+SOC single point with independent-particle optics, out of memory (20 atoms, 4×4×4 k-mesh, 16×16×16 k-mesh for the optics, 342 empty bands): 2 s on 32 vCPUs (AMD EPYC).", "r²SCAN single point with independent-particle optics (20 atoms, 4×4×4 k-mesh, 16×16×16 k-mesh for the optics, 171 empty bands): 16 min on 16 vCPUs (AMD EPYC).", "Together these used 6.0 vCPU-hours."]}}